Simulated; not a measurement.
{"formula": "Rb2NpO2Br4", "space_group": "C2/m", "property": "electric field gradients and quadrupole couplings", "method": {"name": "r²SCAN+U (U = 1 eV on Np)", "program": "dft", "known_error": "In our tests on 74 crystals, none a known magnet or with a U, 83 quadrupole couplings lay typically 10% from the measured ones, but small ones can be far off, and in four salts with nearly degenerate d orbitals Fe's Mössbauer splittings were mostly 1.6 to 3 times too large."}, "notes": ["The gradients are for atoms at rest. Vzz is the tensor's principal value of largest size. A coupling is the size of eQVzz/h, for the isotope's tabulated quadrupole moment Q (Stone, IAEA, INDC(NDS)-0833, 2021).", "Spin–orbit coupling is left out, which can move the gradients at and beside Np. In our tests it moved some heavy elements' by next to nothing, and Bi's in Bi₂Se₃ by over half.", "The gradients are those of the magnetic state, whose order, uneven filling of the orbitals or slight distortion can give a site a gradient or an asymmetry that the structure's symmetry forbids. Where it makes a site's atoms differ, the largest is given. An NQR line leaves out the hyperfine field of that order, which would split it.", "The remaining notes are on the crystal's structure and ground state.", "The ground state's moments on neptunium are the spins alone, without the orbital moments that spin–orbit coupling brings. The real moments on neptunium, and their order, may be quite different, or they may vanish.", "With spin–orbit coupling a gap in r²SCAN+U is usually too narrow, so it needn't be nearer the real one than the gap without.", "r²SCAN+U can choose the wrong magnetic order, or give one to a crystal that really has none."], "caution": "Some of these results are doubtful; see the notes after them.", "structure": {"cell": {"a": 12.138, "b": 7.912, "c": 5.956, "beta": 92.73}, "sites": [["Rb", "4i", 0.3497, 0, 0.244], ["Np", "2a", 0, 0, 0], ["O", "4i", 0.1088, 0, 0.8189], ["Br", "8j", 0.1117, 0.2572, 0.2511]], "relaxed_in": "r²SCAN+U (U = 1 eV on Np)", "starting_structure": "a calculated one, made by putting other elements into a structure from the Materials Project or the Crystallography Open Database and relaxing it with the learned potential PET-OMat"}, "values": {"sites": {"Rb": {"Vzz_1e21_V_per_m2": -0.36, "asymmetry": 0.74, "isotope": "87Rb", "quadrupole_coupling_size_MHz": 1.16, "highest_NQR_line_MHz": 0.632}, "Np": {"Vzz_1e21_V_per_m2": null}, "O": {"Vzz_1e21_V_per_m2": 1.47, "asymmetry": 0.07, "isotope": "17O", "quadrupole_coupling_size_MHz": 0.91, "highest_NQR_line_MHz": 0.273}, "Br": {"Vzz_1e21_V_per_m2": 12.0, "asymmetry": 0.97, "Vzz_axis": "towards a neighbouring Np", "isotope": "79Br", "quadrupole_coupling_size_MHz": 89.6, "highest_NQR_line_MHz": 51.3}}}, "ground_state": {"method": "r²SCAN+U", "program": "dft", "energy_above_hull_meV_per_atom": 40, "magnetic_order": "antiferromagnetic", "kind_of_order_is_decided_in_this_method": false}, "notes_on_the_results": {"notes": ["In 10²¹ V/m², Vzz comes out as +79.1 (asymmetry 0.06) at Np. That isn't given as a value, since the f shell may be partly filled, and this calculation can't be relied on for which of its orbitals are filled.", "By Löwdin's projections, Br's p orbital along the axis of Vzz holds 1.73 electrons, and the two across it 1.88 each on average. These counts move charge from anions to cations, so they compare only between sites with like neighbours, and to about 0.03 electron. In our tests an imbalance of under 0.2 electron followed the gradient poorly.", "Where the asymmetry is near 1, Vzz's sign and axis say little.", "The remaining notes are on the crystal's structure and ground state.", "Another structure of this formula, one built by analogy with a form of Cs₂UO₂Br₄, in space group P2_1/c, lies 11 meV per atom below the crystal.", "The magnetic order is undecided, since the lowest states are too close to rank with confidence.", "The gap depends on the order: in r²SCAN+U and on the same k-points, another state, with a net moment of 1.0 μB per formula unit, has a gap that is 0.09 eV narrower.", "The electrons with a U may settle in several states, and this is the lowest that a search found in this cell."]}, "run_times": {"this_property": ["r²SCAN+U single point with electric field gradients (18 atoms, 90 k-points, spin-polarised): 26 s on 16 vCPUs (AMD EPYC).", "r²SCAN+U single point (18 atoms, 90 k-points, spin-polarised): 2.0 min on 16 vCPUs (Intel Xeon).", "Together these used 39 vCPU-minutes."]}}